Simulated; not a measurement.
{"formula": "Cs2Pb(OH)6", "space_group": "R-3", "property": "Bader charges", "method": {"name": "r²SCAN, with Bader's analysis of the density", "program": "our DFT code", "known_error": "In our tests on over 100 crystals, our DFT code's and VASP's mean charges of an element differed by 0.01 e in the median, and by about 0.3 e at most, in perchlorates, where our DFT code's match a calculation with all the electrons."}, "notes": ["A Bader charge is not an oxidation state: in a salt it's usually smaller, and in an alloy it also counts how the atoms share the space.", "Our own script averages the atoms' charges, and gives any maximum of the density on a bond between two like atoms of a non-metal or metalloid to those atoms.", "The values leave out spin–orbit coupling.", "The remaining notes are on the crystal's structure and ground state.", "The gap in r²SCAN is typically 20 to 30% too narrow, by our tests."], "structure": {"cell": {"a": 7.23, "c": 13.25}, "sites": [["Cs", "6c", 0, 0, 0.2978], ["Pb", "3a", 0, 0, 0], ["O", "18f", 0.0556, 0.4731, 0.7634], ["H", "18f", 0.0251, 0.5717, 0.7998]], "relaxed_in": "r²SCAN", "starting_structure": "a calculated one, made by putting other elements into a structure from the Materials Project or the Crystallography Open Database and relaxing it with the learned potential PET-OMat"}, "values": {"mean_charges_e": {"Cs": 0.88, "Pb": 2.16, "O": -1.22, "H": 0.57}, "mean_basin_volumes_Å3": {"Cs": 33.6, "Pb": 14.1, "O": 17.2, "H": 2.5}}, "ground_state": {"method": "r²SCAN", "program": "our DFT code", "energy_above_hull_meV_per_atom": 0, "magnetic_order": "none"}, "run_times": {"this_property": ["Our DFT code, r²SCAN single point with Bader charges (15 atoms, 175 k-points): 15 s on 4 vCPUs (Intel Xeon)."]}}